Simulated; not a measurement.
{"title": "Diffusion of Bi through Ti₃SiC₂, by Si vacancies", "series": ["Bi in conducting carbides, on a non-metal's site", "Guests in Ti₃SiC₂, on the Si site"], "method": "Plane-wave PAW DFT in our DFT code, in a neutral periodic cell of the ideal crystal, of fixed size, at 0 K, with no zero-point energy or spin–orbit coupling. The learned potential PET-OMat-S 1.0 proposed starting structures, and gives none of the values. r²SCAN relaxed them with quicker settings: a 2×2×2 k-mesh, a smearing of 0.2 eV, coarser grids, larger cores for a host's late metals, and plane waves that fade out around 390 eV. r²SCAN's energies are single points at those structures, on a 6×6×4 mesh (interpolated from a coarser one) with that cutoff at 390 eV and a search for lower electronic and magnetic states, and are extrapolated from a smearing of 0.1 eV to none. PBEsol, RPBE and optB86b-vdW gave single points on the coarse mesh, with spin only where r²SCAN has moments and with those structures stretched to each one's own lattice, and take r²SCAN's correction for the mesh.", "search": "The potential found 4 forms and tried 24 paths between them. r²SCAN then made 4 relaxations, screened the saddles that could matter by single points, and made 3 climbing-image elastic bands, from bent starts. No saddle's vibrations were calculated. The search allows one vacancy, within 6.1 Å of the guest, and at most one host atom on a wrong site, so it leaves out clusters of vacancies. This is diffusion through the perfect lattice, while in a real film grain boundaries are often much faster.", "definitions": "The migration barrier is the highest saddle of the lowest path found on which the guest can travel without end, over the defect's lowest form. The pair has to travel as a whole, so the vacancy must also get round the guest, or leave it and come back. A binding energy is positive where the two attract. The activation energies are the highest saddle over the lone guest on its site, with and without the cost of making the vacancy, and hold at low temperature while few guests are paired. But where a vacancy costs less than the binding energy, most guests on these sites are paired in equilibrium, so the one with equilibrium vacancies counts from the pair, and equals the migration barrier. Clusters aren't allowed for. A guest that prefers another sort of site has to pay that difference too. A removed host atom joins its own pure element (hexagonal close-packed Ti; diamond-cubic Si; diamond), so energies for different sites aren't for one equilibrium. A relaxation volume is by how much the defect would swell the crystal at a fixed shape (which the bulk modulus also assumes), and directions are on the conventional cell's three axes.", "known_errors": "Against measurements, the main method's activation energies with equilibrium vacancies, taken at a pure element's chemical potential or midway between the two and not at these records' narrower limits, were 51% off on average (2.25 eV, and at worst 101% too high, for Mo in MoSi₂) for 10 cases in TiC, ZrC, NbC, NiAl, MoSi₂, TiSi₂, CoSi₂ and TiN, and 9 were too high. That misses our mark for the values. The other functionals erred alike. The cell's size and the search's limits explain a part. The rest, which wasn't tested, is probably that real samples are off stoichiometry, and diffuse by clusters of defects or along boundaries. So diffusion in a real film may be many decades faster. The barrier wasn't checked apart from the other terms. In tests, a final mesh 1.6 times as dense moved 9 barriers by 0.01 eV on average (0.4% of their size, and 0.03 eV at most), and 21 vacancies' formation energies by 0.03 eV on average (1.4% of their size, and 0.13 eV at most). Cells of twice the size moved 14 barriers by 0.09 eV on average (3.0% of their size, and 0.39 eV at most), and 12 vacancies' formation energies by 0.07 eV on average (2.3% of their size, and 0.29 eV at most). VASP in our DFT code's place moved 7 barriers by 0.01 eV on average (0.3% of their size, and 0.02 eV at most), and 4 vacancies' formation energies by 0.01 eV on average (0.3% of their size, and 0.02 eV at most). The search can miss a lower path or form. Of 53 routes that a test searched again, twice as hard and with other potentials, 4 ended with a saddle or a resting form over 0.1 eV lower, and 2 with one that much higher, by up to 23% of the barrier. Binding energies are less sure in proportion. The denser mesh moved 7 of them by 0.03 eV on average (9% of their size, and 0.06 eV at most), and the larger cells moved 10 by 0.04 eV (10%, and 0.14 eV at most).", "host": {"name": "Ti₃SiC₂", "structure": "layered MAX phase", "space_group": "P6_3/mmc (194)", "r²SCAN lattice constants, Å": [3.067, 3.067, 17.681], "r²SCAN bulk modulus, GPa": 193, "supercell": "192 sites, at least 12.27 Å from their images", "formation energy, eV per atom": {"r²SCAN": -0.97, "PBEsol": -0.93, "RPBE": -0.86, "optB86b-vdW": -0.93}, "r²SCAN mean Bader charges, e": {"Ti": 1.62, "Si": -1.04, "C": -1.92}}, "values": {"migration barrier, eV": {"r²SCAN": 0.74, "PBEsol": 0.84, "RPBE": 0.73, "optB86b-vdW": 0.8}, "vacancy's formation energy, eV": {"against pure Si": {"r²SCAN": 2.04, "PBEsol": 2.48, "RPBE": 1.96, "optB86b-vdW": 2.3}}, "activation energy with equilibrium vacancies, eV": {"against pure Si": {"r²SCAN": 2.68, "PBEsol": 3.19, "RPBE": 2.58, "optB86b-vdW": 2.97}}, "binding energy of the lowest pair, eV": {"r²SCAN": 0.11, "PBEsol": 0.13, "RPBE": 0.11, "optB86b-vdW": 0.13}, "activation energy at a fixed concentration of vacancies, eV": {"r²SCAN": 0.63, "PBEsol": 0.71, "RPBE": 0.62, "optB86b-vdW": 0.67}, "r²SCAN binding energy of a pair 5.31 Å apart, eV": 0.03, "the path's highest hop that moves the guest": {"in which": "the guest moves 2.75 Å", "its top over the lowest pair, eV": {"r²SCAN": 0.74, "PBEsol": 0.84, "RPBE": 0.73, "optB86b-vdW": 0.8}}, "directions": "That barrier is for travel within the (0 0 1) plane or any equivalent. No way in all three dimensions was established. A vacancy that goes further than 6.1 Å from the guest wasn't tried, and might open more directions at that barrier.", "agreement": "r²SCAN, PBEsol, RPBE and optB86b-vdW put the migration barrier from 0.73 to 0.84 eV, a spread of 15% of r²SCAN's value."}, "rates": {"about": "Each is log₁₀ of a rate in s⁻¹, as ν exp(−E/kT) with that functional's energy. ν is 1.5 THz, the frequency in a sine-shaped well of the limiting hop's r²SCAN height, length and mass. That leaves out the entropy and the number of equivalent hops, which can add two or more decades, and an error of 0.1 eV is 0.75 decades at 400 °C.", "one pair's passages over the highest saddle": {"100 °C": {"r²SCAN": 2.1, "PBEsol": 0.8, "RPBE": 2.3, "optB86b-vdW": 1.4}, "400 °C": {"r²SCAN": 6.6, "PBEsol": 5.9, "RPBE": 6.7, "optB86b-vdW": 6.2}, "800 °C": {"r²SCAN": 8.7, "PBEsol": 8.2, "RPBE": 8.7, "optB86b-vdW": 8.4}}}, "the lowest form, in r²SCAN": {"form": "The guest is on a site of Si, 0.16 Å from its centre. Empty site: Si (2.9 Å from the guest).", "guest's nearest atoms' distances, Å": {"Ti": [2.71, 2.71, 2.77, 2.77, 2.84, 2.84], "Si": [3.1, 3.19, 3.24, 3.25, 3.3]}, "guest's Bader charge, e": -0.88, "guest's Bader volume, Å³": 27.6, "guest's moment, μB": 0.0, "relaxation volume, Å³": 10.3, "atoms around the guest (x y z from it, Å)": "Ti -0.11 -1.68 -2.13; Ti -0.11 -1.68 2.13; Ti 1.51 1.05 -2.08; Ti 1.51 1.05 2.08; Ti -1.65 1.05 2.06; Ti -1.65 1.05 -2.06; Si -1.62 -2.64 0.00; Si 3.19 0.04 0.00; Si -3.24 0.17 0.00; Si 1.54 2.86 0.00; Si -1.67 2.85 0.00"}, "the highest saddle, in r²SCAN": {"on a hop in which": "the guest moves 2.75 Å", "guest's nearest atoms' distances, Å": {"Ti": [2.58, 2.59, 2.96, 2.96, 2.96, 2.97], "Si": [2.69, 3.07], "C": [3.26, 3.26]}, "guest's Bader charge, e": -0.99, "guest's Bader volume, Å³": 30.3, "guest's moment, μB": 0.04, "relaxation volume, Å³": 12.6, "atoms around the guest (x y z from it, Å)": "Ti -1.11 -0.63 -2.25; Ti -1.11 -0.63 2.25; Si 2.34 1.33 0.00; Ti 2.05 -0.55 -2.06; Ti 2.05 -0.55 2.06; Ti 0.53 2.06 -2.06; Ti 0.53 2.06 2.06; Si -2.67 -1.52 0.00; C 0.50 0.30 -3.20; C 0.50 0.30 3.21"}, "path": {"about": "Energies here are r²SCAN's with the quicker settings, over form A, which is the lowest with the final ones. These hops can be repeated without end, and each round advances the guest by 2.66 Å along [2 1 0] on average.", "forms": {"A": {"energy, eV": 0.0, "form": "The guest is on a site of Si, 0.16 Å from its centre. Empty site: Si (2.9 Å from the guest)."}, "B": {"energy, eV": 0.11, "form": "The guest is on a site of Si, 0.01 Å from its centre. Empty site: Si (5.3 Å from the guest)."}}, "hops": [{"from": "A", "to": "B", "in which": "an atom of Si moves 2.88 Å", "top, eV": 0.6}, {"from": "B", "to": "A", "in which": "an atom of Si moves 2.88 Å", "top, eV": 0.6}, {"from": "A", "to": "A", "in which": "the guest moves 2.75 Å", "top, eV": 0.74}, {"from": "A", "to": "A", "in which": "an atom of Si moves 3.09 Å", "top, eV": 0.42}]}, "run_times": ["r²SCAN relaxation of the perfect supercell, in our DFT code (192 atoms): 189 s on 16 vCPUs (AMD EPYC).", "r²SCAN single points at the full cutoff, on the fine mesh with a search for lower electronic states, and on the coarse mesh, in our DFT code, 2 runs (191 to 192 atoms): 1,131 to 1,144 s each on 32 vCPUs (AMD EPYC, Intel Xeon).", "single points in PBEsol, RPBE, optB86b-vdW, in our DFT code, 2 runs (191 to 192 atoms): 349 to 435 s each on 8 vCPUs (AMD EPYC, Intel Xeon).", "relaxations of a reference crystal or molecule in each functional, in our DFT code, 10 runs (2 to 12 atoms): 4 to 50 s each on 8 vCPUs (AMD EPYC, Intel Xeon 6975P-C).", "a search for forms and paths with the learned potential PET-OMat-S 1.0, which only proposes structures (191 atoms): 559 s on 8 vCPUs (AMD EPYC).", "a stretch of the search for the lowest path, which is many r²SCAN relaxations and elastic bands, in our DFT code (191 atoms): 91 s on one H100.", "r²SCAN single points at the full cutoff, on the fine mesh with a search for lower electronic states, and on the coarse mesh, in our DFT code, 5 runs (191 to 192 atoms): 53 to 166 s each on one H100.", "single points in PBEsol, RPBE, optB86b-vdW, in our DFT code, 2 runs (191 to 192 atoms): 13 to 101 s each on one H100.", "a search for single sites' forms with the learned potential PET-OMat-S 1.0, which only proposes structures, 2 runs (191 to 192 atoms): 80 to 1,335 s each on 4 vCPUs (AMD EPYC).", "r²SCAN relaxations of one site, in our DFT code, 2 runs (191 to 192 atoms): 210 to 216 s each on 8 vCPUs (AMD EPYC, AMD EPYC 9755)."]}